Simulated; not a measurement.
{"formula": "Au2HfGa", "space_group": "I4/mmm", "property": "relaxed structure and formation energy", "method": {"name": "r²SCAN", "program": "our DFT code", "known_error": "On alloys and other crystals with few anions or none in our tests, it missed measured formation enthalpies by 0.05 eV per atom and volumes by 1.5% on average. Its competing phases and elements may have used any of our builds. Put on one zero, their energies agreed within 0.13 meV per atom in nine of ten, but about one magnetic run in fifty ended in another state."}, "notes": ["A learned potential took the relaxation's first steps, and DFT finished it. No distortion of lower symmetry was looked for, except any that an order of spins or orbitals brings, so the crystal may be unstable against one.", "The values with spin–orbit coupling rest on a further run, with no atom moved. All the others leave it out. In our tests on six compounds, our DFT code and VASP differed by 0.01 eV per atom on average in the coupling's effect on the formation energy.", "The hull is built from a list of measured and predicted phases of these elements, in the same method. Most of those were relaxed by a learned potential and then loosely by DFT, which in a few left the potential's cell as it was.", "In our tests the cohesive energies of 22 transition metals missed by 0.4 eV per atom on average, and a compound carries its elements' errors in proportion.", "The states at the Fermi level are averaged over about 0.1 eV.", "The formation energy is relative to fcc Au, hcp Hf and α-Ga."], "structure": {"cell": {"a": 4.287, "c": 7.776}, "sites": [["Au", "4d", 0, 0.5, 0.25], ["Hf", "2a", 0, 0, 0], ["Ga", "2b", 0, 0, 0.5]], "relaxed_in": "r²SCAN", "before_relaxation": {"source": "a calculated one from the Alexandria database", "space_group": "I4/mmm", "cell": {"a": 4.438, "c": 7.461}, "sites": [["Au", "4d", 0, 0.5, 0.25], ["Hf", "2a", 0, 0, 0], ["Ga", "2b", 0, 0, 0.5]]}}, "values": {"formation_energy_eV_per_atom": -0.4, "energy_above_hull_meV_per_atom": 97, "cohesive_energy_eV_per_atom": 4.41, "band_gap_eV": 0.0, "states_at_fermi_level_per_eV_per_atom": 0.41, "unenhanced_sommerfeld_coefficient_mJ_per_K2_per_mol_of_atoms": 0.97, "density_g_per_cm3": 14.92, "volume_Å3_per_atom": 17.87, "magnetic_order": "none", "formation_energy_with_spin_orbit_eV_per_atom": -0.416, "band_gap_with_spin_orbit_eV": 0.0, "states_at_fermi_level_with_spin_orbit_per_eV_per_atom": 0.43, "dimensions_of_bonding": 3, "is_polar": false, "nearest_neighbours_Å": {"Au–Ga": 2.89, "Au–Hf": 2.89}, "neighbours": {"Au": "4 Hf at 2.89 Å, 4 Ga at 2.89 Å and 4 Au at 3.03 Å [cuboctahedron]", "Hf": "8 Au at 2.89 Å and 4 Ga at 3.03 Å [cuboctahedron]", "Ga": "8 Au at 2.89 Å and 4 Hf at 3.03 Å [cuboctahedron]"}, "lowest_mixture_of_other_formulas": [{"formula": "HfAu2", "space_group": "I4/mmm", "share_of_atoms": 0.5, "formation_energy_eV_per_atom": -0.596, "structure_is_from": "the Materials Project"}, {"formula": "AuGa2", "space_group": "Fm-3m", "share_of_atoms": 0.25, "formation_energy_eV_per_atom": -0.225, "structure_is_from": "the Materials Project"}, {"formula": "HfAuGa", "space_group": "P-6m2", "share_of_atoms": 0.25, "formation_energy_eV_per_atom": -0.574, "structure_is_from": "the Materials Project"}], "energy_above_that_mixture_meV_per_atom": 97}, "notes_on_the_results": {"notes": ["Another structure of this formula, one built by analogy in space group Fm-3m, lies 2 meV per atom above the crystal, which counts as a tie, and has nearly the same volume.", "No lower state came from starting with parallel or opposed spins."]}, "run_times": {"relaxation_and_ground_state": ["The learned potential PET-MAD, first guess at the structure, which DFT may not use (4 atoms): 11 s on 4 vCPUs (Intel Xeon).", "Our DFT code, r²SCAN single point, 9 runs: from 5 s (4 atoms, 8×8×8 k-mesh, light settings) to 26 s (8 atoms, 256 k-points, spin-polarised, light settings) on 4 vCPUs (Intel Xeon), summing to 1.7 min.", "Our DFT code, r²SCAN relaxation (4 atoms, 600 k-points, 4 steps): 10 s on 4 vCPUs (Intel Xeon).", "Our DFT code, r²SCAN relaxation (4 atoms, 3,456 k-points, 8 steps): 10 s on 16 vCPUs (AMD EPYC).", "Our DFT code, r²SCAN single point with band energies (4 atoms, 600 k-points, bands at 307 k-points): 14 s on 4 vCPUs (Intel Xeon).", "Our DFT code, r²SCAN single point with density of states (4 atoms, 2,025 k-points): 21 s on 4 vCPUs (Intel Xeon).", "Our DFT code, r²SCAN+SOC single point with density of states (4 atoms, 2,025 k-points): 19 s on 16 vCPUs (Intel Xeon).", "Together these used 18 vCPU-minutes."]}}